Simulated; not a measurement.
{"material": "amorphous Hf₀.₇Al₀.₃O₁.₈₅ on AlGaAs₂", "family": "amorphous insulators on silicon, germanium and other cubic channels", "design": {"channel": "AlGaAs2", "host": "Hf", "guest": "Al", "share": 0.3, "nitrogen": 0}, "what": "one cell of amorphous Hf₀.₇Al₀.₃O₁.₈₅", "formula": "Al12Hf28O74", "method": "Quenched from the melt with the learned potential PET-MAD, which also gave the vibrations, and relaxed with its cell in r²SCAN (our DFT code). The gap with vibrations is from one snapshot, so its difference from the gap at rest is noisy. A gap is at Γ. It passes over one filled level for every 20 anions, and up to as many empty ones that are spread over fewer than ten atoms. The optical permittivity is from r²SCAN in VASP.", "check_against_measurements": {"summary": "This method failed its check, against internal photoemission from one group on 12 channels and photoemission from seven groups on silicon. Between channels, a change in the insulator's conduction edge over the channel's valence edge was 0.68 eV off (root mean square), where 0.5 was allowed and predicting no change gives 0.70. A change of insulator was 0.69 eV off for electrons, against 0.64, and 0.87 for holes, against 0.92. Without silica, both were about twice as far off as predicting no change. Against internal photoemission, the conduction edges of insulators other than silica lay 0.5 eV too low on silicon, on average, and 0.5 eV too high on germanium. Barriers for holes were 0.7 eV too high on average, and Al₂O₃'s and HfO₂'s on silicon 0.9 to 2.3 eV too high. Nine of the alloy channels weren't compared, SiGe among them. The channel's gap, which the barrier for electrons subtracts, is unchecked, as are the density, the permittivity and the bonds.", "properties": {}}, "caveats": ["By our own rule, a cell is partly crystallised if its cations' strongest Bragg peak is over half a perfect crystal's. Glassy ones have 0.15 to 0.4 of it, and some lie between.", "The hybrid's gaps of these glasses can miss those of real films by about 2 eV either way. Silica's is 9.9 eV against a measured 8.9 (Afanas'ev and Stesmans, 2000)."], "quench_ps": 13.8, "partly_crystallised": false, "density_g_cm3": 7.669, "optical_permittivity_zz": 3.78, "gap_ev": {"r2scan": 4.634, "hse06": 5.72, "dielectric_dependent_pbe0": 6.613, "dielectric_dependent_pbe0_with_vibrations": 6.47}, "cations": {"Al": {"anions_around": 4.417, "median_bond_angstrom": 1.786}, "Hf": {"anions_around": 6.464, "median_bond_angstrom": 2.116}}, "largest_force_left_ev_angstrom": 0.033, "structure_from_learned_potential": {"lattice_angstrom": [[11.24, 0.0, 0.0], [0.0, 11.24, 0.0], [0.0, 0.0, 11.24]], "sites_fractional": [["Hf", 0.3424, 0.5112, 0.5852], ["Al", 0.7046, 0.6798, 0.3556], ["Al", 0.3746, 0.3739, 0.1597], ["Al", 0.6074, 0.3258, 0.0662], ["Hf", 0.5341, 0.8938, 0.3337], ["O", 0.3777, 0.4923, 0.781], ["O", 0.0311, 0.5486, 0.8002], ["O", 0.6777, 0.6547, 0.1221], ["Hf", 0.9499, 0.0534, 0.4795], ["O", 0.2741, 0.8138, 0.4341], ["O", 0.5543, 0.8799, 0.506], ["O", 0.348, 0.0586, 0.3923], ["Hf", 0.5325, 0.5857, 0.1971], ["O", 0.7945, 0.1006, 0.5723], ["O", 0.3603, 0.5222, 0.2303], ["O", 0.3231, 0.2781, 0.2929], ["O", 0.6896, 0.82, 0.2782], ["O", 0.0334, 0.6777, 0.4928], ["O", 0.4736, 0.246, 0.1247], ["Al", 0.7206, 0.5767, 0.9803], ["O", 0.1037, 0.2881, 0.8483], ["Hf", 0.2919, 0.67, 0.3143], ["Al", 0.3049, 0.9129, 0.0888], ["Hf", 0.9456, 0.3826, 0.8484], ["O", 0.8781, 0.6064, 0.627], ["O", 0.1717, 0.9789, 0.2395], ["Hf", 0.3677, 0.0064, 0.7828], ["O", 0.926, 0.3877, 0.6676], ["O", 0.1869, 0.4142, 0.6707], ["Al", 0.8626, 0.358, 0.1227], ["O", 0.798, 0.7205, 0.9564], ["Hf", 0.3907, 0.2082, 0.4973], ["Hf", 0.7557, 0.4631, 0.6434], ["O", 0.7406, 0.4284, 0.0492], ["O", 0.8587, 0.6785, 0.3562], ["O", 0.4765, 0.7191, 0.3068], ["O", 0.6868, 0.2899, 0.23], ["Hf", 0.7284, 0.1095, 0.1985], ["O", 0.2265, 0.8904, 0.7156], ["Hf", 0.1647, 0.2191, 0.6796], ["O", 0.5665, 0.6122, 0.922], ["Hf", 0.8499, 0.0892, 0.9551], ["O", 0.4062, 0.9148, 0.9562], ["Hf", 0.4564, 0.7602, 0.8964], ["Hf", 0.05, 0.516, 0.5987], ["O", 0.9867, 0.3966, 0.0297], ["O", 0.7067, 0.6858, 0.5098], ["O", 0.5082, 0.4475, 0.0973], ["O", 0.9779, 0.8751, 0.1494], ["Hf", 0.0165, 0.0606, 0.1971], ["Hf", 0.0956, 0.9132, 0.8438], ["O", 0.748, 0.793, 0.7248], ["O", 0.2567, 0.3551, 0.0471], ["O", 0.7764, 0.972, 0.0791], ["O", 0.8042, 0.5208, 0.8397], ["O", 0.6719, 0.1783, 0.0195], ["Hf", 0.1761, 0.1889, 0.9979], ["O", 0.0225, 0.761, 0.9169], ["O", 0.323, 0.1273, 0.6452], ["O", 0.5743, 0.0625, 0.2716], ["O", 0.56, 0.1681, 0.4982], ["O", 0.8566, 0.0449, 0.3075], ["O", 0.029, 0.0772, 0.0073], ["O", 0.2098, 0.082, 0.8409], ["O", 0.9429, 0.6471, 0.139], ["O", 0.0045, 0.8113, 0.7], ["O", 0.7199, 0.043, 0.8174], ["O", 0.0336, 0.1616, 0.3634], ["Hf", 0.1518, 0.7958, 0.5787], ["Hf", 0.2154, 0.5586, 0.8312], ["Hf", 0.1044, 0.7423, 0.088], ["O", 0.1175, 0.2152, 0.1692], ["O", 0.0314, 0.4359, 0.4406], ["O", 0.4328, 0.375, 0.5346], ["O", 0.9341, 0.9914, 0.8227], ["O", 0.1758, 0.8897, 0.0003], ["O", 0.1945, 0.6364, 0.6634], ["Al", 0.1284, 0.4442, 0.0799], ["Hf", 0.8222, 0.7876, 0.1273], ["Hf", 0.3996, 0.1172, 0.2175], ["Hf", 0.8154, 0.953, 0.6945], ["O", 0.837, 0.2465, 0.8708], ["O", 0.4836, 0.1273, 0.8148], ["O", 0.2891, 0.7545, 0.1364], ["O", 0.8716, 0.4326, 0.262], ["O", 0.609, 0.5431, 0.6983], ["O", 0.16, 0.5758, 0.0058], ["O", 0.4853, 0.8474, 0.7491], ["O", 0.5713, 0.3601, 0.8997], ["O", 0.0303, 0.1288, 0.624], ["O", 0.8704, 0.8876, 0.5256], ["Hf", 0.9977, 0.5713, 0.31], ["Al", 0.6926, 0.2199, 0.5509], ["Al", 0.8743, 0.7276, 0.5135], ["Hf", 0.577, 0.7479, 0.6181], ["O", 0.8774, 0.1962, 0.1231], ["O", 0.7406, 0.3618, 0.4822], ["O", 0.4403, 0.6555, 0.5728], ["O", 0.6446, 0.5328, 0.3256], ["O", 0.1219, 0.6913, 0.267], ["O", 0.6819, 0.2975, 0.6887], ["O", 0.1013, 0.9481, 0.48], ["Al", 0.7341, 0.3997, 0.3306], ["Al", 0.5278, 0.4892, 0.824], ["O", 0.1167, 0.4511, 0.2321], ["O", 0.3021, 0.7042, 0.8695], ["Al", 0.2266, 0.9565, 0.382], ["Hf", 0.1387, 0.3047, 0.3424], ["Hf", 0.8986, 0.6888, 0.8067], ["Hf", 0.6352, 0.2041, 0.837], ["O", 0.2463, 0.5533, 0.4436], ["O", 0.3013, 0.0843, 0.0711], ["O", 0.4106, 0.9334, 0.2058], ["O", 0.2074, 0.2609, 0.5026]]}, "structure_after_r2scan": {"lattice_angstrom": [[11.328, 0.067, -0.228], [0.067, 10.951, 0.174], [-0.228, 0.174, 11.362]], "sites_fractional": [["Hf", 0.3486, 0.5056, 0.6082], ["Al", 0.7232, 0.6721, 0.3843], ["Al", 0.376, 0.3843, 0.1497], ["Al", 0.6042, 0.3308, 0.063], ["Hf", 0.5338, 0.8827, 0.335], ["O", 0.3673, 0.4659, 0.7947], ["O", 0.0335, 0.5423, 0.8085], ["O", 0.5854, 0.7329, 0.083], ["Hf", 0.9602, 0.048, 0.4762], ["O", 0.2973, 0.8212, 0.4162], ["O", 0.5636, 0.8634, 0.5071], ["O", 0.3461, 0.0629, 0.3838], ["Hf", 0.535, 0.6021, 0.1948], ["O", 0.8057, 0.1061, 0.5701], ["O", 0.3683, 0.526, 0.229], ["O", 0.3213, 0.2843, 0.2784], ["O", 0.6922, 0.7985, 0.2846], ["O", 0.0688, 0.6872, 0.5211], ["O", 0.4714, 0.2537, 0.1178], ["Al", 0.7214, 0.558, 0.9454], ["O", 0.1037, 0.2856, 0.8372], ["Hf", 0.2884, 0.6677, 0.3075], ["Al", 0.3009, 0.9179, 0.0865], ["Hf", 0.9461, 0.3744, 0.8339], ["O", 0.8847, 0.6145, 0.6305], ["O", 0.162, 0.9752, 0.2327], ["Hf", 0.3751, 0.996, 0.7908], ["O", 0.9213, 0.3901, 0.6586], ["O", 0.1921, 0.3975, 0.655], ["Al", 0.8668, 0.3585, 0.1144], ["O", 0.7946, 0.7, 0.9622], ["Hf", 0.3946, 0.1981, 0.5015], ["Hf", 0.7426, 0.4792, 0.6274], ["O", 0.7401, 0.437, 0.0497], ["O", 0.8747, 0.6692, 0.4062], ["O", 0.4717, 0.7102, 0.3178], ["O", 0.683, 0.2911, 0.2244], ["Hf", 0.7235, 0.1081, 0.1928], ["O", 0.2301, 0.8759, 0.718], ["Hf", 0.1735, 0.2069, 0.6746], ["O", 0.581, 0.608, 0.8897], ["Hf", 0.8477, 0.0835, 0.9533], ["O", 0.3971, 0.9178, 0.9595], ["Hf", 0.4831, 0.7622, 0.9293], ["Hf", 0.0562, 0.512, 0.6062], ["O", 0.9824, 0.4002, 0.0203], ["O", 0.6743, 0.6326, 0.5228], ["O", 0.5093, 0.4638, 0.0903], ["O", 0.9573, 0.884, 0.1292], ["Hf", 0.0125, 0.0701, 0.1935], ["Hf", 0.0952, 0.9137, 0.831], ["O", 0.7394, 0.7902, 0.7223], ["O", 0.2514, 0.375, 0.0321], ["O", 0.7549, 0.9705, 0.0733], ["O", 0.7965, 0.5132, 0.8173], ["O", 0.6675, 0.1802, 0.0172], ["Hf", 0.1706, 0.1925, 0.9915], ["O", 0.0177, 0.7653, 0.9141], ["O", 0.3298, 0.1123, 0.6435], ["O", 0.5781, 0.0572, 0.2738], ["O", 0.5642, 0.1625, 0.5035], ["O", 0.8593, 0.0424, 0.2996], ["O", 0.0275, 0.0891, 0.0058], ["O", 0.2103, 0.0797, 0.8354], ["O", 0.9153, 0.6537, 0.1629], ["O", 0.9727, 0.8187, 0.6995], ["O", 0.7216, 0.0415, 0.8134], ["O", 0.0368, 0.1607, 0.3553], ["Hf", 0.2245, 0.7672, 0.5739], ["Hf", 0.2239, 0.5526, 0.8627], ["Hf", 0.0939, 0.7566, 0.0923], ["O", 0.1132, 0.2325, 0.1603], ["O", 0.0455, 0.4402, 0.4438], ["O", 0.4229, 0.372, 0.5333], ["O", 0.9355, 0.0001, 0.8221], ["O", 0.17, 0.8949, 0.9941], ["O", 0.2026, 0.6205, 0.694], ["Al", 0.1194, 0.4448, 0.086], ["Hf", 0.8012, 0.7917, 0.1211], ["Hf", 0.4044, 0.1211, 0.2161], ["Hf", 0.8181, 0.9533, 0.6908], ["O", 0.8313, 0.2466, 0.8734], ["O", 0.4822, 0.1293, 0.8168], ["O", 0.2744, 0.7632, 0.1446], ["O", 0.8841, 0.4167, 0.2591], ["O", 0.572, 0.5287, 0.6811], ["O", 0.1422, 0.5891, 0.0217], ["O", 0.4974, 0.8486, 0.7692], ["O", 0.5773, 0.3618, 0.9003], ["O", 0.0383, 0.1155, 0.6237], ["O", 0.8658, 0.8935, 0.5179], ["Hf", 0.9931, 0.5732, 0.3127], ["Al", 0.6971, 0.2227, 0.5495], ["Al", 0.9274, 0.7475, 0.5433], ["Hf", 0.5709, 0.7396, 0.6347], ["O", 0.8723, 0.1946, 0.1176], ["O", 0.7391, 0.3654, 0.4735], ["O", 0.4005, 0.6912, 0.6116], ["O", 0.6756, 0.545, 0.2973], ["O", 0.1118, 0.6995, 0.2739], ["O", 0.6799, 0.3023, 0.6823], ["O", 0.1118, 0.939, 0.4784], ["Al", 0.7439, 0.3972, 0.3207], ["Al", 0.5176, 0.4836, 0.8197], ["O", 0.1232, 0.4633, 0.236], ["O", 0.338, 0.6736, 0.9112], ["Al", 0.2233, 0.9597, 0.3751], ["Hf", 0.1441, 0.3049, 0.3394], ["Hf", 0.899, 0.6847, 0.8073], ["Hf", 0.6345, 0.2049, 0.8318], ["O", 0.2602, 0.5814, 0.4663], ["O", 0.2967, 0.0903, 0.0739], ["O", 0.411, 0.9335, 0.2045], ["O", 0.2114, 0.2446, 0.4949]]}, "run_times": ["r²SCAN and HSE06 on the channel's crystal in our DFT code (8 atoms): 41 s on 16 vCPUs (AMD EPYC).", "melt, quench and vibrations of the glass with PET-MAD, 6 runs (114 atoms): 2,317 to 2,909 s each on 4 vCPUs (AMD EPYC).", "r²SCAN relaxation of the glass in our DFT code, 6 runs (114 atoms): 196 to 564 s each on 16 vCPUs (AMD EPYC, Intel Xeon).", "levels of the glass in our DFT code, once with HSE06 and twice with dielectric-dependent PBE0, 6 runs (114 atoms): 466 to 752 s each on 16 vCPUs (AMD EPYC).", "melt and quench of the insulator on the channel with PET-MAD, 10 runs (234 atoms): 655 to 1,083 s each on 16 vCPUs (AMD EPYC, Intel Xeon).", "r²SCAN relaxation of the stack in our DFT code, 10 runs (234 atoms): 246 to 493 s each on 16 vCPUs (AMD EPYC, Intel Xeon)."]}